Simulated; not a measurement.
{"material": "amorphous La₈₁Al₁₉ oxide", "nominal_atomic_percent": {"Al": 7.6, "La": 32.4, "O": 60.0}, "how_its_cells_were_made": "The learned potential PET-MAD-S 1.6 cooled 6 melts of about 100 atoms (starting temperature 3700 to 4200 K) at 80 to 92 K/ps, with its pressure corrected to DFT's, to 45% of their starting temperature, and then to 300 K in a few ps. VASP, in r²SCAN+rVV10 without spin, then relaxed each glass's atoms and volume at 0 K. Springs kept the hot anions from pairing. So fast a quench leaves more disorder than a real glass has, and the composition may really crystallise or unmix.", "cell": "Number 6 of 6. One cell's values scatter about the glass's.", "atoms_in_the_cell": {"Al": 8, "La": 32, "O": 60}, "structure": {"method": "A learned potential's quench, last relaxed in r²SCAN+rVV10 by our DFT code.", "cubic_cell_side_angstrom": 11.648, "positions_angstrom": {"Al": [[8.07, 11.42, 5.42], [1.67, 2.6, 11.53], [9.6, 10.69, 0.2], [9.55, 5.93, 7.41], [8.71, 2.23, 0.51], [0.44, 11.05, 0.17], [9.15, 5.1, 2.83], [8.63, 2.21, 3.45]], "La": [[5.23, 3.28, 1.57], [6.63, 5.09, 4.48], [6.05, 10.6, 7.56], [0.65, 8.22, 10.49], [0.89, 3.12, 7.58], [5.82, 6.79, 7.91], [3.31, 4.42, 5.14], [4.67, 8.45, 4.65], [5.94, 6.81, 1.3], [10.01, 7.77, 1.87], [0.14, 6.37, 5.02], [5.58, 2.6, 7.69], [7.55, 4.55, 10.18], [8.5, 8.23, 5.44], [3.83, 8.75, 11.33], [2.42, 0.45, 5.37], [2.34, 5.82, 1.85], [10.64, 11.23, 3.8], [8.95, 1.13, 9.27], [11.41, 10.75, 7.42], [2.49, 7.71, 7.28], [5.59, 1.14, 4.34], [3.36, 4.86, 9.94], [0.31, 2.82, 3.24], [9.1, 3.01, 6.39], [11.07, 4.88, 11.15], [7.09, 10.06, 2.5], [6.22, 11.61, 11.2], [1.77, 9.27, 3.08], [3.24, 0.4, 1.69], [8.44, 8.3, 9.89], [3.06, 0.85, 9.38]], "O": [[3.68, 7.19, 9.29], [6.86, 6.88, 10.57], [4.94, 6.31, 5.81], [3.7, 10.57, 3.73], [8.54, 9.38, 0.55], [5.42, 0.75, 9.17], [7.46, 0.95, 6.54], [6.91, 2.76, 3.26], [10.88, 10.71, 1.43], [10.38, 5.24, 1.63], [6.73, 10.24, 5.16], [5.54, 4.67, 8.98], [5.8, 9.23, 0.6], [9.58, 2.31, 1.99], [5.45, 3.36, 5.52], [7.96, 5.69, 6.56], [1.15, 3.41, 10.06], [3.5, 7.91, 1.91], [1.54, 6.22, 11.22], [0.67, 10.42, 5.3], [1.62, 9.77, 0.46], [0.99, 9.05, 8.43], [1.11, 3.61, 1.16], [3.93, 10.97, 11.01], [1.58, 2.63, 5.4], [9.45, 10.54, 5.98], [7.57, 5.37, 2.04], [4.58, 5.14, 3.11], [8.09, 0.43, 3.76], [9.0, 3.92, 4.1], [9.3, 5.87, 9.15], [3.44, 2.39, 11.56], [8.69, 0.51, 0.09], [2.31, 7.82, 4.89], [10.66, 4.64, 6.84], [4.41, 5.27, 0.34], [4.52, 8.9, 6.99], [1.53, 0.56, 7.63], [1.37, 4.87, 3.77], [0.47, 7.49, 2.72], [9.5, 6.53, 3.88], [3.78, 2.11, 3.21], [9.19, 9.37, 3.42], [10.1, 1.71, 4.59], [1.87, 5.46, 6.81], [6.58, 7.86, 3.43], [10.39, 7.38, 11.18], [10.3, 7.39, 6.71], [7.39, 8.45, 7.7], [1.25, 0.89, 11.52], [5.61, 0.37, 1.84], [10.51, 1.58, 7.72], [9.54, 3.05, 10.84], [1.18, 0.55, 3.06], [3.29, 2.94, 8.3], [7.72, 10.68, 9.49], [7.87, 2.97, 8.47], [7.03, 2.64, 0.09], [10.85, 10.61, 10.54], [4.52, 0.57, 6.44]]}}, "density": {"method": "The volume that VASP's r²SCAN+rVV10 gave after the learned potential's quench.", "known_error": "It was 4% from the measured density (root mean square) in 45 oxide glasses and dense films.", "g_per_cm3": 5.91}, "thermal_conductivity": {"method": "Calculated by the harmonic theory of Allen and Feldman, in r²SCAN+rVV10 without spin, by our plane-wave PAW DFT code. That relaxed the cell's atoms again at its volume, to 0.003 eV/Å, and found its force constants by perturbation theory, at 500 eV and Γ. They were interpolated to 4×4×4 wavevectors, with the long-ranged forces of the Born charges. A mode's diffusivity sums its couplings to the others by the heat flux, and we gave that sum's delta function a Gaussian's standard deviation of 0.86 meV, which is four spacings of the lower half of the modes. The modes have Bose–Einstein statistics, and the structure is frozen at every temperature. Anharmonicity, the long free paths of sound waves, any electrons' heat and a film's interfaces are left out.", "known_error": "It usually reads low, and it failed its check on films. For about 55 bulk oxide glasses at room temperature, it gave a median 0.8 of the measured value, and 0.65 to 1.1 for eight in ten. About a quarter of those were measured as diffusivities, which we multiplied by our own heat capacities. For 19 oxide and nitride films the median was 0.8 too, but that range was 0.5 to 1.6, and it predicted the changes between one laboratory's films no better than assuming none. In–Zn and In–Ga–Zn oxides read 0.45 to 0.75, and no oxide of Hf or Zr could be checked. Other temperatures are nearly unchecked, and the cold values can be much lower still, as Si₃N₄'s was at 100 K.", "at_300_k_w_per_m_k": 0.74, "along_x_y_and_z_at_300_k_w_per_m_k": [0.758, 0.773, 0.691], "by_temperature_w_per_m_k": {"100 K": 0.421, "150 K": 0.559, "200 K": 0.647, "250 K": 0.704, "300 K": 0.74, "400 K": 0.783, "500 K": 0.805, "600 K": 0.818}}, "dielectric_response": {"method": "Perturbation theory in r²SCAN+rVV10 by our DFT code, on a shifted 2×2×2 mesh, with the ions' part from the harmonic modes at Γ. One soft mode can dominate that part in a cell.", "known_error": "These weren't themselves checked against measurements. In 356 oxide cells both constants were a median 2% above those of a method in VASP, whose static constant erred by about 25% against measured oxides. That one was 1.6 to 1.8 times too high for five of nine films with much La or Zr, and only 0.4 to 0.6 of the four highest measured constants, those of Nb₂O₅, SrTa₂O₆, LaLuO₃ and a bismuth borate.", "electronic_dielectric_constant": 4.12, "static_dielectric_constant": 22.4, "mean_born_charges_e": {"Al": 2.66, "La": 4.03, "O": -2.5}}, "run_times": ["r²SCAN+rVV10 relaxation, perturbation theory with a field and Allen–Feldman sums in our DFT code (100 atoms): 704 s on 16 vCPUs (AMD EPYC)."]}